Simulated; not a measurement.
{"formula": "Ag2PuF6", "space_group": "Immm", "property": "effective masses", "method": {"name": "r²SCAN without spin–orbit coupling or phonons, as the bare bands' conductivity masses, averaged over each edge's carriers at 300 K", "program": "The DFT code and BoltzTraP2 26.3.1"}, "notes": ["A carrier's mass is the harmonic mean over directions.", "The distance to the next band is the least at one k-point, among the states within 0.1 eV of the edge.", "The masses are averaged over magnetic domains.", "The moments are held in their order, which a real crystal may have lost at 300 K. Another order, even of nearly the same energy, can halve or double a heavy mass.", "Values are capped at 50 mₑ. A heavier mass is only rough, and the interpolation's noise can make it far too light.", "In reality an actinide's 5f bands are much changed by spin–orbit coupling and by correlation, which are left out, so the figures for any edge that is made of them are only a rough guide.", "The remaining notes are on the crystal's structure and ground state.", "A partly filled 5f shell has several states in r²SCAN, and a calculation can end in one that is up to 0.1 eV per atom above the lowest, with another gap and another ranking of the magnetic orders.", "r²SCAN puts the filled 5f levels of plutonium too high and the empty ones too low, so the real gap may be much wider than r²SCAN's, as it was by 1.5 to 2 eV in our tests of three dioxides.", "r²SCAN can choose the wrong magnetic order, or give one to a crystal that really has none."], "caution": "Some of these results are doubtful; see the notes after them.", "structure": {"cell": {"a": 3.968, "b": 5.655, "c": 12.035}, "sites": [["Ag", "4i", 0, 0, 0.3247], ["Pu", "2a", 0, 0, 0], ["F", "4h", 0, 0.2809, 0.5], ["F", "8l", 0, 0.2334, 0.1469]], "relaxed_in": "r²SCAN", "starting_structure": "a guess, made by putting other elements into another crystal's structure, and relaxing or resizing it with learned potentials"}, "values": {"electron_mass_mₑ": "over 50", "electron_masses_by_direction_mₑ": {"along c": "over 50", "along b": "over 50", "along a": "over 50"}, "electron_density_of_states_mass_mₑ": 39, "effective_density_of_conduction_states_at_300_K_per_cm3": 6e+21, "distance_to_the_next_conduction_band_of_its_spin_eV": 0.07, "hole_mass_mₑ": 6.7, "hole_masses_by_direction_mₑ": {"along a": 3.6, "along b": 6.6, "along c": 43}, "hole_density_of_states_mass_mₑ": 7.1, "effective_density_of_valence_states_at_300_K_per_cm3": 4.7e+20, "distance_to_the_next_valence_band_of_its_spin_eV": 0.04}, "ground_state": {"method": "r²SCAN", "program": "dft", "energy_above_hull_meV_per_atom": 13, "magnetic_order": "antiferromagnetic", "kind_of_order_is_decided_in_this_method": false}, "notes_on_the_results": {"notes": ["Electrons: 1100 mₑ along c, 1600 along b and 2500 along a, with a harmonic mean of 1500. Their density-of-states mass, with all bands and valleys, is 38.7 mₑ. At the edge's own wavevector, the next band of its spin lies 0.11 eV higher. Among the states within 0.1 eV of the edge, that vertical distance falls to about 0.07 eV.", "The gap of these bands, 1.01 eV, is well under HSE06's, 2.66, so their edges may be other states than the real ones, or have other shapes.", "The magnetic cell is twice as large as the crystal's primitive cell. That folds the bands, so the next band can be the same one, brought from another wavevector.", "The remaining notes are on the crystal's structure and ground state.", "The crystal lies 13 meV per atom above another structure of this formula, one from our own calculations in space group P-62m.", "The ground state's moments on plutonium are the spins alone, without the orbital moments that spin–orbit coupling brings. The real moments on plutonium, and their order, may be quite different, or they may vanish.", "The magnetic order is undecided, since the lowest states are too close to rank with confidence.", "The gap depends on the order: in r²SCAN and on the same k-points, another state, with a net moment of 4.0 μB per formula unit, has a gap that is 0.12 eV narrower.", "In its magnetic order, a distortion strains the crystal by up to 0.3% and shifts atoms by up to 0.03 Å, which is averaged out in the structure that is given."], "on_the_method": {"known_error": "We have no test on magnets or on bands as narrow as its electrons' and holes', whose masses depend strongly on the functional, and whose real carriers often hop as small polarons."}}, "run_times": {"this_property": ["r²SCAN single point with band energies, 6 runs (18 atoms, 135 k-points, spin-polarised): from 22 s (bands at 1 k-point) to 2.3 min (bands at 320 k-points) on 16 vCPUs, summing to 7.7 min.", "BoltzTraP2, band interpolation and Boltzmann transport (18 atoms, 24 bands, 332 irreducible k-points): 13 s on 4 vCPUs (AMD EPYC).", "Together these used 2.1 vCPU-hours."]}}